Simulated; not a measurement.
{"formula": "Sc2Fe2Ga2C", "space_group": "C2/m", "property": "electric field gradients and quadrupole couplings", "method": {"name": "r²SCAN", "program": "dft", "known_error": "In our tests on 74 crystals, none a known magnet or with a U, 83 quadrupole couplings lay typically 10% from the measured ones, but small ones can be far off, and in four salts with nearly degenerate d orbitals Fe's Mössbauer splittings were mostly 1.6 to 3 times too large."}, "notes": ["The gradients are for atoms at rest. Vzz is the tensor's principal value of largest size. A coupling is the size of eQVzz/h, for the isotope's tabulated quadrupole moment Q (Stone, IAEA, INDC(NDS)-0833, 2021).", "The gradients are those of the magnetic state, whose order, uneven filling of the orbitals or slight distortion can give a site a gradient or an asymmetry that the structure's symmetry forbids. Where it makes a site's atoms differ, the largest is given. An NQR line leaves out the hyperfine field of that order, which would split it.", "The remaining notes are on the crystal's structure and ground state.", "r²SCAN puts the magnetic metals Cr, Fe and Co too low in energy beside many of their compounds, so one that has been made can seem unstable, most of all where that element is among its competing phases.", "r²SCAN can give a metal moments that are too large, or that the real one lacks, and can choose the wrong order."], "caution": "Some of these results are doubtful; see the notes after them.", "values": {"sites": {"Sc": {"Vzz_1e21_V_per_m2": 2.19, "asymmetry": 0.76, "isotope": "45Sc", "quadrupole_coupling_size_MHz": 11.6, "highest_NQR_line_MHz": 2.34}, "Fe": {"Vzz_1e21_V_per_m2": -5.45, "asymmetry": 0.15}, "Ga": {"Vzz_1e21_V_per_m2": -5.7, "asymmetry": 0.68, "Vzz_axis": "at 48° to its shortest bond (to Fe)", "isotope": "69Ga", "quadrupole_coupling_size_MHz": 23.6, "highest_NQR_line_MHz": 12.6}, "C": {"Vzz_1e21_V_per_m2": -1.53, "asymmetry": 0.53}}}, "structure": {"cell": {"a": 10.618, "b": 3.371, "c": 7.031, "beta": 123.85}, "sites": [["Sc", "4i", 0.4383, 0, 0.7357], ["Fe", "4i", 0.1952, 0, 0.065], ["Ga", "4i", 0.139, 0, 0.6553], ["C", "2a", 0, 0, 0]], "relaxed_in": "r²SCAN", "starting_structure": "a calculated one from the Alexandria database"}, "ground_state": {"method": "r²SCAN", "program": "dft", "energy_above_hull_meV_per_atom": 8, "magnetic_order": "antiferromagnetic"}, "notes_on_the_results": {"notes": ["By Löwdin's projections, Ga's p orbital along the axis of Vzz holds 0.96 electrons, and the two across it 0.86 each on average. These counts move charge from anions to cations, so they compare only between sites with like neighbours, and to about 0.03 electron. In our tests an imbalance of under 0.2 electron followed the gradient poorly.", "At Sc, Fe and C, a coarser mesh of k-points may change the gradient by up to a quarter, or by 0.04 × 10²¹ V/m² where it is small."]}, "run_times": {"this_property": ["r²SCAN single point with electric field gradients, 2 runs (14 atoms, spin-polarised): 49 s (400 k-points) and 2.1 min (910 k-points) on 16 vCPUs (AMD EPYC).", "r²SCAN single point (14 atoms, 400 k-points, spin-polarised): 88 s on 16 vCPUs (AMD EPYC).", "Together these used 71 vCPU-minutes."]}}